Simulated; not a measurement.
{"formula": "C5H4N4O", "space_group": "C2/c", "property": "relaxed structure and formation energy", "method": {"name": "r²SCAN+rVV10", "program": "dft", "known_error": "On molecular and organic crystals with hydrogen in our tests, none with a Hubbard U, it put 14 formation energies 0.1 eV per atom below their measured enthalpies, and made volumes 5% too small, on average. Its competing phases and elements may have used any of our builds. Put on one zero, their energies agreed within 0.13 meV per atom in nine of ten, but about one magnetic run in fifty ended in another state."}, "notes": ["The hull is built from a list of measured and predicted phases of these elements, in the same method. Most of those were relaxed by a learned potential and then loosely by DFT, which in a few left the potential's cell as it was.", "The formation energy leaves out zero-point energy, which matters with so much hydrogen.", "The cohesive energy is relative to free atoms, and not to free molecules.", "An organic compound can lie far above the hull and still keep, since its bonds change only over high barriers.", "The groups are judged by their atoms' distances, and leave out bonds to metals.", "A label such as C1 counts that element's sites, in the structure's order.", "The formation energy is relative to graphite, H₂ molecules, O₂ molecules and N₂ molecules.", "In a crystal of molecules, the gap in r²SCAN+rVV10 was typically 35 to 45% narrower than by G₀W₀ in our tests."], "structure": {"cell": {"a": 21.619, "b": 3.861, "c": 14.089, "beta": 114.12}, "sites": [["C", "8f", 0.104, 0.2247, 0.3297], ["C", "8f", 0.1122, 0.355, 0.1803], ["C", "8f", 0.1633, 0.4045, 0.3911], ["C", "8f", 0.173, 0.464, 0.7346], ["C", "8f", 0.1999, 0.4329, 0.8418], ["H", "8f", 0.0129, 0.0015, 0.6615], ["H", "8f", 0.0916, 0.3357, 0.0964], ["H", "8f", 0.1976, 0.3452, 0.6895], ["H", "8f", 0.2461, 0.2898, 0.8852], ["O", "8f", 0.0321, 0.1348, 0.8837], ["N", "8f", 0.0769, 0.1977, 0.2264], ["N", "8f", 0.0827, 0.0912, 0.4], ["N", "8f", 0.1245, 0.1808, 0.4968], ["N", "8f", 0.1735, 0.371, 0.4931]], "relaxed_in": "r²SCAN+rVV10", "before_relaxation": {"source": "a measured one from the Crystallography Open Database", "space_group": "C2/c", "cell": {"a": 22.043, "b": 3.931, "c": 14.234, "beta": 114.89}, "sites": [["C", "8f", 0.105, 0.2276, 0.3288], ["C", "8f", 0.1125, 0.3508, 0.1804], ["C", "8f", 0.163, 0.4055, 0.3899], ["C", "8f", 0.1726, 0.4692, 0.735], ["C", "8f", 0.1991, 0.4356, 0.8412], ["H", "8f", 0.0071, 0.007, 0.6564], ["H", "8f", 0.0934, 0.336, 0.1079], ["H", "8f", 0.1936, 0.361, 0.6965], ["H", "8f", 0.2412, 0.313, 0.8805], ["O", "8f", 0.034, 0.1279, 0.8818], ["N", "8f", 0.0776, 0.1969, 0.2253], ["N", "8f", 0.0839, 0.1002, 0.3983], ["N", "8f", 0.1252, 0.1896, 0.4952], ["N", "8f", 0.1735, 0.3768, 0.492]]}}, "values": {"formation_energy_eV_per_atom": 0.072, "energy_above_hull_meV_per_atom": 406, "cohesive_energy_eV_per_atom": 4.92, "band_gap_eV": 3.0, "gap_is_direct": false, "least_direct_gap_eV": 3.35, "density_g_per_cm3": 1.68, "volume_Å3_per_atom": 9.58, "magnetic_order": "none", "covalent_groups_of_non_metals_per_formula_unit": {"C5H4N4O": 1}, "dimensions_of_bonding": 0, "is_polar": false, "nearest_neighbours_Å": {"H–O": 1.05, "C–H": 1.08, "N–N": 1.31, "C–N": 1.33}, "neighbours": {"C1": "2 N at 1.33 and 1.35 Å and 1 C at 1.40 Å", "C2": "1 H at 1.08 Å, 1 N at 1.33 Å and 1 C at 1.41 Å (N–C–C 124°)", "C3": "1 N at 1.37 Å and 2 C at 1.40 Å", "C4 and C5": "1 H at 1.08 to 1.09 Å and 2 C at 1.38 to 1.41 Å (C–C–C 116 to 121°)", "H1": "1 O at 1.05 Å, facing 1 N at 1.52 Å (O–H···N 179°)", "H2, H3 and H4": "1 C at 1.08 to 1.09 Å", "O": "1 H at 1.05 Å and 1 N at 1.34 Å", "N1": "2 C at 1.33 Å (114° apart)", "N2": "1 N at 1.34 Å, 1 O at 1.34 Å and 1 C at 1.35 Å", "N3": "2 N at 1.31 and 1.34 Å (109° apart)", "N4": "1 N at 1.31 Å and 1 C at 1.37 Å (N–N–C 108°)"}, "lowest_mixture_of_other_formulas": [{"formula": "NH4CH2O2N", "space_group": "Ibam", "share_of_atoms": 0.393, "formation_energy_eV_per_atom": -0.731, "structure_is_from": "the Materials Project"}, {"formula": "C", "share_of_atoms": 0.286}, {"formula": "C3H6N6", "space_group": "P2_1/c", "share_of_atoms": 0.179, "formation_energy_eV_per_atom": -0.23}, {"formula": "N2", "space_group": "P4_2/mnm", "share_of_atoms": 0.143, "formation_energy_eV_per_atom": -0.047, "structure_is_from": "the Materials Project"}], "energy_above_that_mixture_meV_per_atom": 406}, "measured": ["Measured at 123 K: a = 22.043 Å, b = 3.931 Å, c = 14.234 Å and β = 114.89° (Acta Crystallographica B, 2006; COD 2100524). The relaxed volume is 4.1% smaller. In the measured cell, the relaxed fractional coordinates put every atom but H within 0.07 Å of its measured place, and every H within 0.17 Å. A measured place of H is often rough, above all where it was found with X-rays, which hardly see H and put it too near the atom that it is bonded to.", "Measured: volume 9.99 Å³/atom (123 K, diffraction)."], "notes_on_the_results": {"notes": ["DFT reaches this structure both by itself and after a learned potential has taken the relaxation's first steps. No distortion of lower symmetry was looked for, except any that an order of spins or orbitals brings, so the crystal may be unstable against one.", "The strongest bonds, judged by their lengths, form separate C₅H₄ON₄ groups, and the shortest contact between those is H–N at 1.52 Å. Between atoms other than H it is O–N at 2.57 Å.", "Another structure of this formula, a measured one (COD 2214388) in space group P2_1/c, made of separate C₅H₄ON₄ molecules whose atoms are bonded differently, lies 272 meV per atom below the crystal. That structure has a formation energy of −0.200 eV per atom and 9.6 Å³ per atom, and is listed with 56 atoms in its primitive cell. On its own mesh of k-points, that structure's gap is 3.8 eV in r²SCAN+rVV10.", "No moments survive from a start with parallel spins.", "The band gap is indirect, from the zone-boundary point k = (0.5, 0.5, 0) to Γ. The least direct gap lies at a point near k = (0.77, 0.31, 0.02). Here k is in the reciprocal axes of the conventional cell."]}, "run_times": {"relaxation_and_ground_state": ["The learned potential PET-MAD, first guess at the structure, which DFT may not use (56 atoms): 35 s on 4 vCPUs (AMD EPYC).", "r²SCAN+rVV10 single point, 2 runs (56 atoms, 24 k-points, spin-polarised): 6 to 15 s each on 16 vCPUs.", "r²SCAN+rVV10 relaxation, 5 runs (56 atoms): from 9 s (90 k-points, 2 steps) to 42 s (24 k-points, 14 steps) on 16 vCPUs, summing to 2.0 min.", "r²SCAN+rVV10 single point with band energies, 3 runs (56 atoms, 24 k-points): from 9 s (bands at 17 k-points) to 22 s (bands at 55 k-points) on 16 vCPUs (Intel Xeon), summing to 44 s.", "Together these used 51 vCPU-minutes."]}}